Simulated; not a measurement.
{"formula": "LiLa2VO6", "space_group": "P-1", "property": "phonon spectrum", "method": {"name": "harmonic phonons by finite displacements in r²SCAN", "program": "The DFT code for the forces and phonopy 4.13 for the interpolation, with our own scripts for the force constants and sums", "known_error": "In our tests of r²SCAN on insulators without moments, the highest optical frequency at Γ, without any longitudinal shift, was typically 1.3% from the measured one (91 crystals) and the entropy at 298 K 1.2% (62), with nine in ten within about 6 and 4%, but one soft polar mode was 30% too low."}, "notes": ["The force constants are from frozen waves at 8 distinct wavevectors, on a superlattice that is at least 11 Å across.", "The LO–TO splitting is from Born charges and ε∞ found by perturbation theory with r²SCAN.", "The optical frequencies at Γ are without the shift of the longitudinal modes.", "The sums over the modes are given whether or not the crystal survives to each temperature, and leave out anharmonicity and thermal expansion.", "An instability between the calculated wavevectors could be missed, as could a weak one to a uniform strain.", "The Debye temperature is that of a Debye spectrum with the same mean frequency, and can lie far from the usual one, which rests on the sound waves.", "The dispersion's lines are in the reciprocal axes of the conventional cell, and run from Γ up to the wave that doubles the primitive cell. A point with * is interpolated, which is least sure for the lowest branches, and can make a real mode imaginary. At ζ = 0 the longitudinal modes have their shift for that direction.", "Wavevectors q are in the reciprocal axes of the conventional cell.", "The remaining notes are on the crystal's structure and ground state.", "In a chromate or an alkali metal's vanadate, the gap in r²SCAN can be too wide, as four were by 15 to 23% in our tests."], "values": {"has_imaginary_modes": false, "highest_frequency_cm-1": 947, "optical_frequencies_at_gamma_cm-1": [68, 101, 102, 111, 115, 117, 120, 133, 135, 145, 149, 157, 186, 186, 196, 196, 199, 203, 207, 214, 223, 253, 258, 266, 282, 285, 304, 306, 315, 325, 336, 342, 365, 374, 379, 393, 410, 418, 420, 423, 429, 439, 444, 460, 470, 486, 512, 532, 535, 750, 776, 808, 819, 820, 842, 850, 882], "highest_longitudinal_frequency_at_gamma_cm-1": 947, "frequencies_at_zone_boundary_cm-1": {"q = (0, 0, 1/2)": [37, 43, 54, 75, 98, 113, 114, 118, 118, 123, 137, 138, 140, 144, 148, 181, 186, 190, 197, 202, 204, 208, 224, 246, 253, 261, 267, 277, 287, 301, 303, 323, 331, 336, 337, 368, 373, 380, 390, 409, 418, 423, 425, 429, 441, 460, 470, 486, 508, 532, 534, 536, 751, 777, 808, 819, 820, 842, 850, 947], "q = (1/2, 0, 0)": [67, 71, 80, 80, 100, 110, 117, 118, 126, 131, 137, 149, 157, 164, 170, 176, 183, 184, 196, 201, 205, 214, 220, 249, 258, 268, 285, 303, 304, 313, 321, 328, 348, 350, 359, 360, 367, 383, 387, 403, 405, 419, 420, 429, 445, 466, 477, 482, 496, 496, 515, 550, 772, 773, 812, 824, 839, 858, 860, 876], "q = (0, 1/2, 0)": [69, 77, 78, 79, 103, 112, 117, 121, 122, 130, 135, 154, 156, 162, 166, 177, 179, 187, 190, 199, 205, 218, 222, 250, 266, 266, 288, 294, 298, 310, 322, 330, 346, 347, 361, 368, 368, 381, 389, 401, 405, 418, 424, 431, 447, 466, 477, 483, 488, 499, 512, 556, 774, 775, 804, 830, 842, 853, 859, 875], "q = (1/2, 0, 1/2)": [74, 80, 81, 84, 97, 106, 109, 118, 128, 133, 139, 150, 163, 164, 167, 168, 180, 187, 192, 199, 202, 217, 226, 244, 259, 266, 286, 293, 309, 311, 326, 327, 349, 357, 359, 363, 370, 378, 387, 396, 403, 422, 429, 431, 454, 467, 469, 474, 492, 496, 506, 554, 771, 773, 812, 823, 838, 859, 862, 880], "q = (0, 1/2, 1/2)": [74, 74, 82, 84, 98, 103, 109, 113, 133, 135, 142, 146, 160, 161, 171, 172, 179, 187, 190, 200, 204, 217, 223, 244, 265, 267, 290, 300, 308, 311, 322, 323, 344, 349, 360, 366, 376, 382, 387, 396, 403, 421, 427, 434, 450, 466, 475, 476, 491, 496, 510, 543, 774, 775, 804, 832, 846, 860, 862, 868], "q = (1/2, 1/2, 0)": [88, 93, 93, 94, 97, 103, 107, 109, 118, 142, 145, 149, 161, 165, 168, 177, 184, 192, 195, 203, 210, 217, 232, 265, 276, 309, 313, 325, 328, 336, 339, 343, 345, 353, 356, 362, 364, 381, 383, 387, 396, 404, 416, 431, 452, 463, 465, 468, 486, 487, 510, 518, 770, 803, 811, 827, 845, 852, 858, 860], "q = (1/2, 1/2, 1/2)": [88, 90, 93, 93, 96, 98, 106, 109, 122, 141, 148, 149, 165, 175, 176, 178, 186, 191, 196, 202, 205, 216, 228, 265, 276, 311, 317, 320, 326, 330, 336, 340, 351, 354, 355, 359, 361, 386, 387, 390, 399, 403, 414, 442, 451, 459, 462, 464, 485, 487, 510, 516, 771, 802, 810, 828, 847, 854, 857, 861]}, "dispersion_cm-1": {"(ζ, 0, 0)": {"ζ = 0": [0, 0, 0, 72, 101, 106, 111, 115, 117, 120, 133, 136, 145, 149, 158, 186, 187, 196, 198, 199, 204, 207, 214, 228, 253, 258, 270, 282, 303, 306, 311, 325, 335, 342, 365, 373, 379, 384, 393, 410, 418, 423, 425, 429, 442, 460, 470, 486, 490, 528, 535, 536, 768, 776, 808, 820, 837, 850, 864, 888], "ζ = 1/4*": [38, 41, 78, 85, 96, 103, 111, 120, 124, 125, 132, 139, 148, 158, 162, 181, 189, 194, 196, 201, 202, 208, 220, 233, 255, 270, 281, 290, 304, 307, 317, 323, 331, 332, 363, 378, 383, 393, 399, 402, 408, 412, 423, 427, 448, 458, 468, 483, 496, 514, 523, 546, 766, 779, 811, 820, 838, 851, 870, 878], "ζ = 1/2": [67, 71, 80, 80, 100, 110, 117, 118, 126, 131, 137, 149, 157, 164, 170, 176, 183, 184, 196, 201, 205, 214, 220, 249, 258, 268, 285, 303, 304, 313, 321, 328, 348, 350, 359, 360, 367, 383, 387, 403, 405, 419, 420, 429, 445, 466, 477, 482, 496, 496, 515, 550, 772, 773, 812, 824, 839, 858, 860, 876]}, "(0, ζ, 0)": {"ζ = 0": [0, 0, 0, 73, 101, 107, 111, 115, 117, 120, 133, 136, 145, 149, 159, 186, 187, 196, 196, 199, 204, 207, 214, 224, 254, 258, 282, 283, 292, 306, 309, 325, 336, 342, 365, 373, 379, 383, 393, 411, 418, 423, 423, 429, 444, 460, 470, 486, 496, 526, 534, 535, 767, 776, 808, 820, 842, 850, 860, 888], "ζ = 1/4*": [39, 42, 79, 83, 102, 104, 113, 118, 123, 127, 129, 140, 149, 158, 163, 177, 185, 192, 198, 200, 207, 209, 220, 229, 259, 275, 284, 292, 295, 303, 317, 327, 328, 332, 363, 379, 383, 396, 400, 401, 406, 412, 421, 430, 451, 454, 468, 485, 499, 508, 522, 550, 767, 780, 805, 823, 842, 851, 862, 881], "ζ = 1/2": [69, 77, 78, 79, 103, 112, 117, 121, 122, 130, 135, 154, 156, 162, 166, 177, 179, 187, 190, 199, 205, 218, 222, 250, 266, 266, 288, 294, 298, 310, 322, 330, 346, 347, 361, 368, 368, 381, 389, 401, 405, 418, 424, 431, 447, 466, 477, 483, 488, 499, 512, 556, 774, 775, 804, 830, 842, 853, 859, 875]}, "(0, 0, ζ)": {"ζ = 0": [0, 0, 0, 68, 101, 102, 111, 115, 118, 120, 133, 135, 145, 149, 183, 186, 187, 196, 199, 203, 207, 214, 223, 226, 254, 258, 266, 282, 285, 304, 306, 316, 325, 336, 342, 365, 374, 379, 393, 410, 418, 423, 423, 429, 440, 460, 470, 486, 507, 531, 535, 537, 751, 776, 808, 819, 820, 842, 850, 947], "ζ = 1/4*": [23, 28, 58, 63, 86, 112, 114, 115, 117, 121, 133, 138, 143, 148, 170, 186, 187, 190, 198, 202, 204, 208, 224, 240, 254, 260, 267, 279, 286, 301, 306, 318, 329, 337, 340, 367, 374, 380, 392, 409, 418, 423, 424, 429, 440, 460, 470, 486, 508, 531, 534, 537, 751, 777, 808, 819, 820, 842, 850, 947], "ζ = 1/2": [37, 43, 54, 75, 98, 113, 114, 118, 118, 123, 137, 138, 140, 144, 148, 181, 186, 190, 197, 202, 204, 208, 224, 246, 253, 261, 267, 277, 287, 301, 303, 323, 331, 336, 337, 368, 373, 380, 390, 409, 418, 423, 425, 429, 441, 460, 470, 486, 508, 532, 534, 536, 751, 777, 808, 819, 820, 842, 850, 947]}}, "density_of_states": {"bin_width_cm-1": 50, "percent_of_modes": [1, 7, 13, 12, 7, 6, 11, 10, 9, 7, 4, 0, 0, 0, 0, 3, 6, 4, 0]}, "mean_frequency_cm-1": 352, "mean_frequency_by_element_cm-1": {"Li": 418, "La": 138, "V": 416, "O": 403}, "debye_temperature_of_the_mean_frequency_K": 676, "widest_gap_cm-1": 194, "branch_groups": [{"branches": 52, "range_cm-1": [0, 556], "kinetic_energy_percent": {"O": 58, "La": 23, "Li": 11}}, {"branches": 8, "range_cm-1": [750, 947], "kinetic_energy_percent": {"O": 74, "V": 25}}], "zero_point_energy_meV_per_atom": 65.5, "vibrational_free_energy_meV_per_atom": {"50 K": 65, "100 K": 64, "200 K": 54, "298 K": 36, "600 K": -54, "1000 K": -228}, "vibrational_entropy_J_per_K_mol_atoms": {"50 K": 1.4, "100 K": 5.3, "200 K": 13.6, "298 K": 20.6, "600 K": 35.6, "1000 K": 47.7}, "isochoric_heat_capacity_J_per_K_mol_atoms": {"50 K": 3.2, "100 K": 8.5, "200 K": 15.6, "298 K": 19.2, "600 K": 23.1, "1000 K": 24.2}, "isochoric_specific_heat_at_298_K_J_per_g_K": 0.445, "mean_on_site_force_constant_N_per_m": {"Li": 76, "La": 196, "V": 800, "O": 197}, "rms_displacement_along_one_axis_at_298_K_Å": {"Li": 0.111, "La": 0.073, "V": 0.074, "O": 0.093}, "rms_displacement_along_one_axis_at_0_K_Å": {"Li": 0.081, "La": 0.033, "V": 0.039, "O": 0.06}, "rms_displacement_by_axis_at_298_K_Å": {"Li": {"a": 0.112, "b": 0.112, "c": 0.108}, "La": {"a": 0.073, "b": 0.073, "c": 0.073}, "V": {"a": 0.075, "b": 0.075, "c": 0.073}, "O": {"a": 0.093, "b": 0.093, "c": 0.094}}}, "structure": {"cell": {"a": 5.822, "b": 5.81, "c": 8.52, "alpha": 98.07, "beta": 100.77, "gamma": 92.75}, "sites": [["Li", "2i", 0.1648, 0.1644, 0.5003], ["La", "2i", 0.2098, 0.475, 0.8511], ["La", "2i", 0.2951, 0.0393, 0.1498], ["V", "2i", 0.2903, 0.6787, 0.4394], ["O", "2i", 0.0045, 0.7497, 0.9978], ["O", "2i", 0.0746, 0.8569, 0.3668], ["O", "2i", 0.1721, 0.4017, 0.3591], ["O", "2i", 0.3435, 0.7261, 0.6441], ["O", "2i", 0.4737, 0.2405, 0.6387], ["O", "2i", 0.4934, 0.248, 0.9929]], "relaxed_in": "r²SCAN", "starting_structure": "a measured one from the Crystallography Open Database"}, "ground_state": {"method": "r²SCAN", "program": "dft", "energy_above_hull_meV_per_atom": 0, "magnetic_order": "none"}, "notes_on_the_results": {"notes": ["The zone's boundary is listed only where a wave doubles the cell. The softest mode there has 90% of its kinetic energy on La and 10% on O."]}, "run_times": {"this_property": ["r²SCAN single point, 271 runs: from 8 s (20 atoms, 64 k-points) to 75 s (40 atoms, 32 k-points) on 16 vCPUs, summing to 92 min.", "r²SCAN DFPT permittivity and Born charges with their ground state (20 atoms, 36 k-points, further k-points of its own for the field's response): 18 s on 16 vCPUs (AMD EPYC).", "phonopy, phonon spectrum and thermal properties from given force constants (20 atoms): 9 s on 4 vCPUs (AMD EPYC).", "phonopy, phonon density of states from given force constants (20 atoms): 4 s on 4 vCPUs (AMD EPYC).", "phonopy, phonon dispersion from given force constants (20 atoms): 2 s on 4 vCPUs (AMD EPYC).", "Together these used 25 vCPU-hours."]}}